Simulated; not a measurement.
{"formula": "TiRu3O8", "space_group": "Immm", "property": "vacancy", "of": {"defect": "Ti vacancy", "charge": 0}, "method": {"name": "r²SCAN supercell, relaxed in a fixed cell", "program": "dft", "known_error": "In 25 pure metals the vacancy's energy was 0.3 eV from the measured one on average and up to 1.1 eV off; no alloy or metallic compound was checked, and of magnetic compounds only two oxides, whose O vacancies were 0.3 and 0.9 eV too high."}, "notes": ["Those differ slightly, which adds to the error of any difference between the runs, and can by itself fail a check.", "It is in an antiferromagnetic supercell of 96 atoms that repeats every 11.0 Å.", "In the compound the chemical potential of Ti is at most its element's, and wherever it is lower, the vacancy costs less by as much.", "The remaining notes are on the crystal's structure and ground state.", "Without a U, r²SCAN can turn an insulating oxide or halide with moments into a metal.", "r²SCAN can give a metal moments that are too large, or that the real one lacks, and can choose the wrong order."], "caution": "Some of these results are doubtful; see the notes after them.", "values": {"formation_energy_with_its_atom_put_in_its_element_eV": 9.74, "the_same_with_no_atom_moved_eV": 12.19, "element_as": "ω-Ti (space group P6/mmm, lower in r²SCAN than its usual form)", "change_of_net_moment_muB": null}, "structure": {"cell": {"a": 5.901, "b": 6.562, "c": 6.548}, "sites": [["Ti", "2a", 0, 0, 0], ["Ru", "2b", 0, 0.5, 0.5], ["Ru", "4f", 0.2579, 0.5, 0], ["O", "4g", 0, 0.3082, 0], ["O", "4h", 0, 0.2101, 0.5], ["O", "8m", 0.2402, 0, 0.2002]], "relaxed_in": "r²SCAN", "starting_structure": "an ordered model of a disordered alloy, made by putting other elements into a structure from the Materials Project or the Crystallography Open Database and relaxing it with the learned potential PET-OMat"}, "ground_state": {"method": "r²SCAN", "program": "dft", "energy_above_hull_meV_per_atom": 43, "magnetic_order": "antiferromagnetic", "kind_of_order_is_decided_in_this_method": false}, "notes_on_the_results": {"notes": ["Relaxing moves the nearest atoms: 6 O by 0.07 to 0.24 Å outwards.", "A learned potential (PET-OMat) gave DFT its first guess. It finds the crystal itself ready to distort, which may be its own error, so it didn't look for other minima, and one may be lower.", "The net moment changed by +10.3 μB, which is so much that the whole supercell's magnetisation has probably changed. So it isn't given as the vacancy's own, and the energy includes any such change.", "The remaining notes are on the crystal's structure and ground state.", "The magnetic order is undecided, since the lowest states are too close to rank with confidence.", "The ground state leaves out spin–orbit coupling, which is strong on Ru, and can change or remove the moments, and with them the order and any gap."]}, "run_times": {"this_property": ["The learned potential PET-OMat, relaxations of a supercell with a vacancy (95 atoms, 1 defect position): 87 s on 16 vCPUs (AMD EPYC).", "r²SCAN relaxation in a fixed cell (95 atoms, 16 k-points, spin-polarised, 6 steps): 10 min on 16 vCPUs (AMD EPYC).", "r²SCAN single point, 3 runs (spin-polarised): from 34 s (24 atoms, 768 k-points) to 6.5 min (95 atoms, 192 k-points) on 16 vCPUs (AMD EPYC), summing to 8.4 min.", "r²SCAN single point (24 atoms, 64 k-points, spin-polarised): 20 s on 4 vCPUs (AMD EPYC).", "r²SCAN relaxation in a fixed cell (96 atoms, 16 k-points, spin-polarised, 6 steps): 2.0 min on 16 vCPUs (AMD EPYC).", "Together these used 5.8 vCPU-hours.", "Its runs, timed or not, include those on the perfect crystal, but not any shared ones behind its element's energy."]}}